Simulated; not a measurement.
{"subject": "Diffusion of one Ru adatom at a B step (with a triangular microfacet) of Zn(0001)", "series": ["Adatoms at a B step (with a triangular microfacet) of Zn(0001), in which the adatom changes", "Ru adatoms at a B step (with a triangular microfacet) of metals' close-packed faces, in which the substrate's metal changes"], "substrate": "The cell has Zn₁₀₈ and one adatom, in 7.78 × 18.63 Å at 90°, and is 25.9 Å high. It was cut from the hcp crystal (a = 2.594 Å in r²SCAN+rVV10, and r²SCAN+rVV10's c/a of 1.881), with close-packed rows along x, and its lowest 54 atoms are held. The slab is the vicinal (1 0 -1 8) face, whose straight steps have no kinks and lie only four or five rows apart. The clean slab was relaxed in each semilocal method, also from one random shake, which found nothing lower by over 0.02 eV. No other reconstruction was tried, whatever the real face does.", "method": {"r²SCAN+rVV10": "Plane-wave PAW in the DFT code, with a cutoff of 450 eV (the middle of a smooth one), 4 × 2 k-points shifted off Γ, Gaussian smearing of 0.15 eV extrapolated to zero, and a dipole correction. Spin is collinear, with a free moment. Each site and saddle is converged to 0.03 eV/Å on DFT's own forces, and each saddle's DFT curvature along its path is negative or nearly zero, unless a doubt says otherwise. Forces had an SCF tolerance of 1e-6 eV an atom, which is looser than the default. Each energy had the default, and the program's search for lower electronic states.", "PBEsol": "Converged in the same way at its own lattice constant (+0.1%), with a cutoff of 420 eV. Its points began at r²SCAN+rVV10's, and it had no search of its own for other sites or paths.", "RPBE": "Converged in the same way at its own lattice constant (+3.2%), with a cutoff of 420 eV. Its points began at r²SCAN+rVV10's, and it had no search of its own for other sites or paths.", "search": "The learned potential PET-MAD-S v1.6.0 and then PET-OMAD-S v1.0.0, corrected to this case's 9 r²SCAN+rVV10 points, proposed the structures. From 18 unlike places it found 2 sites and traced 0 paths between sites. Exchange with the surface's atoms isn't covered. Every energy here is DFT's, but which sites a saddle joins, and the stability of each point in other directions, rest on that corrected potential.", "left_out": "The energies have no zero-point or thermal part, and no spin–orbit coupling. The cell is neutral, and the surface has no defects but those named."}, "known_errors": ["Against 5 measured barriers along steps, r²SCAN+rVV10's median error is 35% (0.27 eV), and against 10 measured Ehrlich–Schwoebel barriers it is 0.15 eV (120% of their mean size), with 0.68 eV the worst. PBEsol's are 39% and 136%, and RPBE's 30% and 98%. Always guessing the median measured value would err by 18% and 0.05 eV (44%), so both miss our marks. It was noticed afterwards that one measured descent probably counts from a trap at the step's brink. Counted so, r²SCAN+rVV10's median error falls to 0.10 eV (85%), which still misses. Real steps have kinks, at which descent can be easier. On flat faces, mostly of metals, r²SCAN+rVV10's barriers have a median error of 26% against 87 measurements, which misses our mark of 20%.", "Against 26 measured adsorption energies of metal atoms, nearly all on metals, r²SCAN+rVV10's median error is 26% (0.53 eV; always guessing the measured median gives 15%), and it binds too strongly in 21. That misses our mark of 10%.", "A harder search from other starts, begun on another potential, was made for 7 random cases of this sort (1 slower one had not ended, and may do worse). It changed none of 27 barriers by over 0.03 eV, and 1 more had a value in only one of the searches. Rearranged structures are only met by chance, and it met one over 0.1 eV below the usual search's lowest in none of those cases.", "In 4 random cases at steps, one more layer with a finer k-mesh and more vacuum changed barriers by a mean of 0.02 eV (4% of their mean size) and at most 0.05 eV, and adsorption energies by a mean of 0.01 eV (1% or less of their mean size) and at most 0.01 eV. It changed one case's Ehrlich–Schwoebel barriers by more, from +0.09 to -0.06 eV by a hop, and from -0.07 to -0.16 by exchange. Wider terraces weren't tried. "], "meanings": "An adsorption energy is from the clean slab and the free atom, and is negative where the atom binds. The terrace's hop runs along the step, between the first and second rows behind the edge's own. A barrier for descending counts from the lowest site at the brink, or from the terrace's if the brink has none. An Ehrlich–Schwoebel barrier is the descent's saddle less that of the terrace's hop. In an exchange the adatom takes the place of an atom of the edge, and pushes it out to the step's foot. Exchange on the terrace and along the foot isn't covered, though on some (100) faces it is the terrace's easier move.", "energies_eV": {"adsorption energy in the rearranged structure": {"r²SCAN+rVV10": -6.416, "PBEsol": -7.5, "RPBE": -5.895}}, "not_found": ["r²SCAN+rVV10 has no barrier for hopping on the terrace, as its search found no stable site or no path for that.", "r²SCAN+rVV10 has no barrier for hopping along the step's foot, as its search found no stable site or no path for that.", "r²SCAN+rVV10 has no barrier for descending by a hop, as its search found no stable site or no path for that."], "agreement_between_methods": ["They agree on the sign of each energy that more than one of them gives."], "sites_and_saddles_in_r²SCAN+rVV10": {"rearranged structure": {"nearest_neighbours_A": "1 Zn at 2.45, 1 Zn at 2.52, 1 Zn at 2.53, 2 Zn at 2.58, 1 Zn at 2.59, 2 Zn at 2.61, 1 Zn at 2.62, 1 Zn at 2.65", "distance_beyond_the_edge's_row_A": 3.08, "height_over_the_edge's_row_A": -2.57, "most_displaced_atom_of_the_slab": "Zn, by 2.66 Å, with its neighbours 1 Zn at 2.57, 2 Zn at 2.61, 1 Zn at 2.62, 2 Zn at 2.63, 2 Zn at 2.65, 1 Ru at 2.65, 1 Zn at 2.67, 1 Zn at 2.85 Å", "adatom's_Bader_charge_e": -0.69, "adatom's_Hirshfeld_moment_muB": 0.0, "change_in_the_work_function_eV": -0.05, "atoms_around_the_adatom_A": "Ru 0.00 0.00 0.00; Zn -0.62 -1.48 1.85; Zn -1.26 1.89 1.08; Zn 1.31 1.90 1.05; Zn 1.38 -0.26 -2.17; Zn 0.05 2.05 -1.58; Zn -1.27 -0.21 -2.25; Zn 1.29 -2.26 -0.07; Zn -2.58 -0.16 0.37; Zn 2.59 -0.15 0.38; Zn -1.29 -2.25 -0.55; Zn -2.53 1.96 -1.53; Zn 2.63 1.97 -1.58; Zn 0.07 -2.44 -2.84"}}, "clean_surface": {"work_function_eV": {"r²SCAN+rVV10": 4.28, "PBEsol": 4.26, "RPBE": 3.95}}, "free_atom": {"moment_muB": {"r²SCAN+rVV10": 4.0, "PBEsol": 4.0, "RPBE": 4.0}}, "run_times": ["r²SCAN+rVV10 relaxation of a bulk metal in the DFT code (2 atoms): 10 s on 8 vCPUs (AMD EPYC).", "r²SCAN+rVV10 relaxation of a clean slab (108 atoms): 412 s on 16 vCPUs (AMD EPYC).", "search for sites and paths on the learned potential PET-MAD-S v1.6.0 (109 atoms): 349 s on 8 vCPUs (Intel Xeon).", "r²SCAN+rVV10 single points that steer the search in the DFT code, 4 runs (109 atoms): 17 to 29 s each on one H100.", "search for sites and paths on the learned potential PET-OMAD-S v1.0.0, corrected to the DFT points so far, 3 runs (109 atoms): 41 to 423 s each on 8 vCPUs (AMD EPYC).", "r²SCAN+rVV10 points that settle a minimum, and its search for lower states, in the DFT code (109 atoms): 39 s on one H100.", "r²SCAN+rVV10 single point of a clean slab, with the search for lower states, in the DFT code (108 atoms): 334 s on 16 vCPUs (AMD EPYC).", "r²SCAN+rVV10 states of a free atom in the DFT code (1 atoms): 40 s on 8 vCPUs (AMD EPYC).", "PBEsol relaxation of a bulk metal in the DFT code (2 atoms): 8 s on 8 vCPUs (AMD EPYC).", "PBEsol relaxation of a clean slab, 2 runs (108 atoms): 30 to 215 s each on 16 vCPUs (AMD EPYC).", "PBEsol single point of a clean slab, with the search for lower states, in the DFT code (108 atoms): 244 s on 16 vCPUs (AMD EPYC).", "PBEsol states of a free atom in the DFT code (1 atoms): 14 s on 8 vCPUs (AMD EPYC).", "PBEsol points that settle a minimum, and its search for lower states, in the DFT code (109 atoms): 28 s on one H100.", "RPBE relaxation of a bulk metal in the DFT code (2 atoms): 8 s on 8 vCPUs (AMD EPYC).", "RPBE relaxation of a clean slab, 2 runs (108 atoms): 67 to 287 s each on 16 vCPUs (AMD EPYC).", "RPBE single point of a clean slab, with the search for lower states, in the DFT code (108 atoms): 259 s on 16 vCPUs (AMD EPYC).", "RPBE states of a free atom in the DFT code (1 atoms): 16 s on 8 vCPUs (AMD EPYC).", "RPBE points that settle a minimum, and its search for lower states, in the DFT code (109 atoms): 50 s on one H100."]}